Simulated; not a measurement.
{"formula": "Ti2AlC", "space_group": "P6_3/mmc", "property": "the optical frequencies, with the atoms that move in each", "method": {"name": "lattice dynamics at Γ, starting from the crystal as relaxed in revPBE", "program": "our DFT code", "run_in": "revPBE", "as_run": ["Our DFT code calculated the vibrations at Γ by perturbation theory in revPBE, for the relaxed crystal."], "in_general": "The harmonic frequencies at the zone centre of the primitive cell are calculated in the ground state's own method and magnetic order, for a metal or an insulator. They leave out the longitudinal shift, anharmonicity and the rest of the zone, so they can't show that a crystal is stable. Against 15 or more crystals' measurements, r²SCAN's and HSE06's highest frequency was typically 2 or 3% off, more if soft. Our DFT code gives the force constants, or VASP the forces on displaced atoms, from which our own scripts take them. The scripts impose the crystal's symmetry and the acoustic sum rule, and find the modes."}, "notes": ["Our DFT code calculated the vibrations at Γ by perturbation theory in revPBE, for the relaxed crystal."], "values": {"lowest_optical_vibration_at_Γ_in_cm⁻¹": 94, "highest_vibration_at_Γ_without_the_longitudinal_shift_in_cm⁻¹": 632}, "structure": {"cell": {"a": 3.081, "c": 13.82}, "sites": [["Ti", "4f", "1/3", "2/3", 0.5831], ["Al", "2c", "1/3", "2/3", 0.25], ["C", "2a", 0, 0, 0]], "relaxed_in": "revPBE", "starting_structure": "a calculated one from the Materials Project"}, "notes_on_the_results": {"notes": ["Optical vibrations at Γ in cm⁻¹, each with the element that has the largest share of its kinetic energy: 94 (×2, 89% Ti), 144 (×2, 95% Al), 145 (90% Ti), 171 (×2, 80% Al), 247 (81% Al), 261 (×2, 95% Ti), 262 (×2, 100% Ti), 306 (80% Al), 354 (100% Ti), 385 (81% Ti), 581 (90% C), 588 (90% C), 632 (×2, 89% C), 632 (×2, 89% C).", "Each element's frequency in cm⁻¹, if one of its atoms moved in every primitive cell, all in step, with the other atoms held, as a root mean square over sites and directions: Ti 263, Al 203 and C 584. That leaves out the forces between an atom and its own copies, the nearest 3.1 Å away, so an atom that moved alone could be far faster. The root mean square of all the frequencies at Γ, with the three acoustic ones as zero, is 361 cm⁻¹."]}, "run_times": {"this_calculation": ["Our DFT code, revPBE DFPT Γ-point phonons with their ground state (8 atoms, 1,024 k-points): 47 s on 16 vCPUs (AMD EPYC)."]}}